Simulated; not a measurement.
{"formula": "KLaTe2", "space_group": "R-3m", "property": "point defect", "of": {"defect": "interstitial Te"}, "method": {"name": "HSE06 supercell at one k-point, with the atoms held where r²SCAN+rVV10 left them after a search in PBEsol, and corrected for its size", "program": "VASP 6.6.1, with our DFT code for the band gap and the permittivities, and pydefect 0.10.1 for the correction"}, "notes": ["Charges from +2 to −2 were calculated, in a supercell of 48 atoms whose images lie 12.7 Å apart. There, at one mean-value k-point, away from Γ, VASP relaxed 16 defect structures with PBEsol, and then, with r²SCAN+rVV10, the best at each charge that the defect held. A relaxation stops, often at its first step in the second functional, once it is predicted to gain under 4 meV more in the first or 8 meV in the second, and that gain is counted. One that runs out of steps may have up to 50 meV left. The size correction (after Kumagai and Oba) uses a static permittivity of 7.5 to 13.7 by axis.", "Only its likeliest places were calculated, so a lower one may have been missed. Only the nearest neighbours are listed, so longer bonds may be left out.", "The remaining notes are on the crystal's structure and ground state.", "The gap in r²SCAN+rVV10 is typically 20 to 30% too narrow, by our tests.", "With spin–orbit coupling a gap in r²SCAN+rVV10 is usually too narrow, so it needn't be nearer the real one than the gap without."], "structure": {"cell": {"a": 4.686, "c": 24.219}, "sites": [["K", "3a", 0, 0, 0], ["La", "3b", 0, 0, 0.5], ["Te", "6c", 0, 0, 0.2402]], "relaxed_in": "r²SCAN+rVV10", "starting_structure": "a measured one from the Crystallography Open Database"}, "values": {"host_band_gap_eV": 2.2, "stable_charges": [2, 0], "further_charges_may_be_stable": true, "transition_levels": [{"charges": "+2/0", "above_valence_band_eV": 0.26, "below_conduction_band_eV": 1.94}]}, "ground_state": {"method": "r²SCAN+rVV10", "program": "our DFT code", "energy_above_hull_meV_per_atom": 0, "magnetic_order": "none"}, "notes_on_the_results": {"notes": ["VASP then ran HSE06 on five of the defect's structures and on the perfect cell, with the atoms held. Those are the states that were stable in r²SCAN or might become so, and the hybrid hasn't tested any other charge. The valence-band top is the perfect cell's highest level, moved by r²SCAN's step from its k-point to the true top, and the gap of 2.2 eV is HSE06's by our DFT code. These values leave out spin–orbit coupling, which narrows the ground state's gap by 0.25 eV.", "As the Fermi level rises through the gap, the defect's charge goes from +2 to 0. (+2/0) lies 0.26 eV above the valence-band top and 1.94 eV below the conduction-band bottom. It takes more than one electron at once, but there the charge +1 lies 0.07 eV higher, so near that a negative U isn't shown. No negative state was found to be stable in the gap (though the crossing (0/−2) lies only 0.01 eV inside the conduction band).", "Counting from the valence-band top, the study from r²SCAN+rVV10's energies, in the same gap, has (+2/0) at 0.25 eV; (0/−2) at 2.15 eV.", "At a charge of 0, it has 2 Te at 2.78 to 3.39 Å, 2 La at 3.06 to 3.33 Å and 1 K at 3.13 Å, and one Te atom has moved 1.4 Å away from it. At a charge of +2, it has 3 Te at 2.90 to 3.06 Å and 2 K at 3.16 to 3.45 Å, and one K atom has moved 1.2 Å away from it.", "Much of the conduction-band bottom lies on La, whose 4f levels r²SCAN+rVV10 misplaces, so the defect's levels are less sure than usual. That near the valence-band top, and at so high a charge, (+2/0) may not lie in the gap at all, given the error of the correction for the cell's size. Not every starting structure settled in the search for a distortion that traps a hole at a charge of −2, so a lower state at a charge of −1 may have been missed."], "on_the_method": {"known_error": "This sort of defect wasn't checked systematically, but donors' levels deeper than 0.1 eV were 0.3 eV from measured ones on average, and anion vacancies' 0.5 eV."}}, "run_times": {"this_property": ["Our DFT code, r²SCAN single point, 2 runs (4 atoms): 5 s (64 k-points) and 7 s (256 k-points) on 4 vCPUs (AMD EPYC).", "Our DFT code, r²SCAN single point with band energies, 2 runs (4 atoms, 64 k-points): 5 s (bands at 13 k-points) and 7 s (bands at 48 k-points) on 4 vCPUs (AMD EPYC).", "Our DFT code, HSE06 single point with band energies (4 atoms, 64 k-points, bands at 1 k-point): 24 s on 16 vCPUs (AMD EPYC).", "Our DFT code, r²SCAN single point with band energies (4 atoms, 108 k-points, bands at 4 k-points): 6 s on 4 vCPUs (AMD EPYC).", "Our DFT code, r²SCAN DFPT Γ-point phonons, permittivity and Born charges with their ground state (4 atoms, 108 k-points, further k-points of its own for the field's response): 29 s on 4 vCPUs (AMD EPYC).", "pydefect, finite-size charge corrections, 27 runs: 2 to 5 s each on 4 vCPUs, summing to 74 s.", "Its runs, timed or not, include those on the perfect crystal, and the semilocal search for the defect's structures."]}}